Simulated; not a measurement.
{"formula": "MgHg2Te3", "space_group": "Cmc2_1", "property": "point defect", "of": {"defect": "Te vacancy", "site": ["Te", "8b", 0.1642, 0.3326, 0.8743]}, "method": {"name": "r²SCAN+rVV10 supercell at one k-point, searched from several starting structures in PBEsol, corrected for its size, and set against HSE06's band edges", "program": "VASP 6.6.1, with our DFT code for the band edges and the permittivity, and pydefect 0.10.1 for the correction", "known_error": "Seven anion vacancies' levels were 0.6 eV from measured ones on average; formation energies were 0.5 eV off for Schottky and Frenkel pairs, nearly all in halides, and a like calculation of neutral oxygen vacancies was 0.8 eV off."}, "notes": ["Only the nearest neighbours are listed, so longer bonds may be left out.", "The remaining notes are on the crystal's structure and ground state.", "Without spin–orbit coupling, a narrow gap in r²SCAN+rVV10 of a compound of Sb, Te, Hg or Tl can be too wide as well as too narrow.", "With spin–orbit coupling a gap in r²SCAN+rVV10 is usually too narrow, so it needn't be nearer the real one than the gap without."], "caution": "Some of these results are doubtful; see the notes after them.", "structure": {"cell": {"a": 13.738, "b": 7.936, "c": 7.547}, "sites": [["Mg", "4a", 0, 0.1654, 0], ["Hg", "8b", 0.167, 0.3314, 0.4991], ["Te", "4a", 0, 0.1616, 0.3684], ["Te", "8b", 0.1642, 0.3326, 0.8743]], "relaxed_in": "r²SCAN+rVV10", "starting_structure": "a calculated one from the Open Quantum Materials Database"}, "values": {"host_band_gap_eV": 1.12, "stable_charges": [2, 0], "further_charges_may_be_stable": true, "transition_levels": [{"charges": "+2/0", "above_valence_band_eV": 0.39, "below_conduction_band_eV": 0.73}], "formation_energy_with_fermi_level_at_valence_band_top_eV": {"+2": 0.52, "0": 1.31}, "formation_energy_with_fermi_level_in_mid_gap_eV": 1.31, "growth_for_these_energies": {"favours_the_defect": "most", "chemical_potentials_from_elements_at_0_K_eV": {"Te": -0.32}, "in_equilibrium_with": ["the phases into which the crystal would decompose, in its place", "elemental Hg", "solid HgTe from the Materials Project"]}, "opposite_growth": {"chemical_potentials_from_elements_at_0_K_eV": {"Te": -0.09}, "in_equilibrium_with": ["the phases into which the crystal would decompose, in its place", "solid MgTe from the Materials Project", "solid MgTe₂ from the Materials Project"], "adds_to_formation_energy_eV": 0.23}}, "ground_state": {"method": "r²SCAN+rVV10", "program": "our DFT code", "energy_above_hull_meV_per_atom": 18, "magnetic_order": "none"}, "notes_on_the_results": {"notes": ["Charges from +2 to 0 were calculated, in a supercell of 48 atoms whose images lie 11.0 Å apart. There, at one mean-value k-point, away from Γ, VASP relaxed nine defect structures with PBEsol, and then, with r²SCAN+rVV10, the best at each charge that the defect held. A relaxation stops, often at its first step in the second functional, once it is predicted to gain under 4 meV more in the first or 8 meV in the second, and that gain is counted. One that runs out of steps may have up to 50 meV left. The size correction (after Kumagai and Oba) uses a static permittivity taken as 13.5 to 15.0 by axis. In our DFT code's perturbation theory with r²SCAN a polar vibration is too near zero in frequency to fix the permittivity, and that vibration is taken as real and very soft. Of two sites it is on the one that is lowest at a charge of +2, by 0.27 eV in PBEsol. Its other charges were started only there, and on another site its levels may differ.", "Aligned by the mean electrostatic potential, HSE06's valence-band top lies 0.22 eV below r²SCAN+rVV10's, and its conduction-band bottom 0.17 eV above r²SCAN+rVV10's, whose gap is 0.74 eV with the supercell's settings. These values leave out spin–orbit coupling, which narrows the ground state's gap by 0.25 eV. Unless it is said below, a deep level stays put while those edges move, so its depth changes by that edge's shift.", "The level (+2/0) takes more than one electron at once (negative U), and there the charge +1 lies 0.64 eV higher with its electron self-trapped (and its self-interaction taken out).", "At a charge of +2, its nearest Mg (at first 2.78 Å away) moves about 0.65 Å outwards, and its 3 nearest Hg (at first 2.83 Å away) move about 0.7 Å outwards. At a charge of 0, one Hg atom nearby moves 1.9 Å towards the site, and then has 1 Mg at 2.82 Å.", "These energies put the crystal 18 meV per atom above its competing phases of other formulas, which is within the functional's error, so it is taken as level with them, which narrows the chemical potentials' range or fixes them.", "No run was made at a negative charge, since the search stops where PBEsol shows no level of the defect's own for more electrons, so such a state isn't ruled out.", "These further numbers aren't settled. The distortion that traps the electron costs 0.82 eV, so that its light would peak at 0.21 eV.", "With the Fermi level at the valence-band top, the formation energy is 1.56 eV at a charge of +1. By these runs that charge is never stable.", "Another form of this crystal is 4 meV per atom lower, so this one may be unstable to a distortion that this supercell can't hold."]}, "run_times": {"this_property": ["Our DFT code, r²SCAN single point, 2 runs (12 atoms): 13 s (3×3×3 k-mesh) and 30 s (90 k-points) on 4 vCPUs (AMD EPYC).", "Our DFT code, r²SCAN single point with band energies (12 atoms, 60 k-points, bands at 70 k-points): 19 s on 16 vCPUs (AMD EPYC).", "Our DFT code, r²SCAN single point with band energies (12 atoms, 60 k-points, bands at 4 k-points): 24 s on 4 vCPUs (AMD EPYC).", "Our DFT code, HSE06 single point (12 atoms, 36 k-points): 2.3 min on 16 vCPUs (Intel Xeon).", "Our DFT code, r²SCAN single point with band energies (12 atoms, 60 k-points, bands at 4 k-points): 23 s on 4 vCPUs (Intel Xeon).", "Our DFT code, r²SCAN DFPT Γ-point phonons, permittivity and Born charges with their ground state (12 atoms, 90 k-points, further k-points of its own for the field's response): 5.7 min on 16 vCPUs (Intel Xeon).", "pydefect, finite-size charge corrections, 12 runs: 2 to 3 s each on 4 vCPUs, summing to 26 s.", "Its runs, timed or not, include those on the perfect crystal, and any on an element, but not those behind its hull of competing phases."]}}